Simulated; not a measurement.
{"material": "TiAl₃ on diamond(001)", "family": "contacts to diamond", "design": {"semiconductor": "diamond", "face": "(001)", "contact": "TiAl3", "termination": null}, "name": "TiAl₃ on diamond(001)", "semiconductor": "diamond", "semiconductor_face": "(001)", "contact": "TiAl3", "contact_structure": "D0₂₂", "contact_space_group": "I4/mmm", "spin": "none, so any magnetic order is left out", "terminating_element": null, "segregated_element": null, "method": "Periodic cells of alternating semiconductor and contact, each with two interfaces and its own orientation of the contact, which takes the strain. The learned potential PET-MAD chose each cell's endings and arrangement. Our DFT code then relaxed all but the semiconductor's middle in r²SCAN (PAW, 480 eV). A barrier joins r²SCAN's Fermi level to the bulk's HSE06 band edges through the electrostatic potential in that middle, with spin–orbit coupling in the valence edge. It and the interface energy are means of the cell's two interfaces. The interface energy is against the bulk semiconductor and the strained contact, whose strain energy is the learned potential's, at the chemical potentials given, which are in the middle of any range that is left free, and against the pure element for any added atoms. That with no reservoir has each cell at the potentials that favour it least, of those that the two crystals allow. A relaxation has settled once its forces are under 0.12 eV/Å and the next step promises under 0.03 eV, or once they are under 0.35 eV/Å and two steps have gained under 0.03 eV.", "check_against_measurements": {"summary": "This method failed its comparison with measurements on such contacts. Against published hole barriers of 38 contacts on bare or terminated diamond, it was 0.62 eV off (root mean square), and 0.31 eV too high on average. The difference between two contacts or terminations was 0.66 eV off, which ties with the 0.67 eV of predicting none. Compounds and interface energies are unchecked. That comparison came before terminated faces were made to keep their order, and a rerun of most of those cases was no better. The calculated gap is 5.30 eV, against a measured 5.47 (as quoted by Baumann and Nemanich, Journal of Applied Physics 83, 2072, 1998). So these values are this method's, and aren't known to be a real contact's.", "properties": {}}, "notes": ["with one cell, the barrier is that of the arrangement found, and another search could give a different one", "every interface is clean and at 0 K; the search lets the outer 3 to 4 Å of each crystal mix, which for a reactive metal can take up most or all of the contact, as that may be only 11 Å thick", "the search is short and can miss the lowest arrangement, and the barriers have no image lowering or band bending", "the k-mesh is shifted to leave out the zone's centre, so states at a band's very edge aren't sampled; a negative barrier means that the Fermi level lies in the band, and its size is rough", "VASP supplied the band edges' small steps from the k-mesh to the true extrema, and the spin–orbit shift"], "electron_barrier_eV": 3.64, "hole_barrier_eV": 1.65, "hse06_band_gap_eV": 5.3, "interface_energy_J_per_m2": 3.41, "interface_energy_with_no_reservoir_J_per_m2": 3.98, "values_are": "means over the cells", "cells_without_a_result": 0, "barrier_standard_error_eV": 0.14, "barrier_standard_error_is": "from the 0.14 eV by which such a contact's cells usually scatter", "chemical_potentials_against_the_elements_eV": {"C": 0.0, "Ti": -0.87, "Al": -0.29}, "cells": [{"contact_face": "(001)", "contact_strains_percent": [-1.2, -1.2], "area_angstrom2": 57.1, "formula": "C180Al37Ti17", "electron_barrier_eV": 3.64, "hole_barrier_eV": 1.65, "interface_energy_J_per_m2": 3.41, "k_mesh": [4, 4, 1], "largest_force_eV_per_angstrom": 0.268, "relaxation_settled": true, "thickest_mixed_layer_angstrom": 0.0, "contact_atoms": 54, "contact_atoms_over_3.6_angstrom_from_the_semiconductors": 40, "structure_from_the_learned_potential": {"lattice_angstrom": [[7.553, 0.0, 0.0], [0.0, 7.553, 0.0], [0.631, 1.892, 32.592]], "species": ["Al", "Al", "Al", "Al", "Al", "Al", "Al", "Al", "Al", "Al", "Ti", "Ti", "Ti", "Ti", "Ti", "C", "C", "C", "C", "C", "C", "C", "C", "C", "C", "C", "C", "C", "C", "C", "C", "C", "C", "C", "C", "C", "C", "C", "C", "C", "C", "C", "C", "C", "C", "C", "C", "C", "C", "C", "C", "C", "C", "C", "C", "C", "C", "C", "C", "C", "C", "C", "C", "C", "C", "C", "C", "C", "C", "C", "C", "C", "C", "C", "C", "C", "C", "C", "C", "C", "C", "C", "C", "C", "C", "C", "C", "C", "C", "C", "C", "C", "C", "C", "C", "C", "C", "C", "C", "C", "C", "C", "C", "C", "C", "C", "C", "C", "C", "C", "C", "C", "C", "C", "C", "C", "C", "C", "C", "C", "C", "C", "C", "C", "C", "C", "C", "C", "C", "C", "C", "C", "C", "C", "C", "C", "C", "C", "C", "C", "C", "C", "C", "C", "C", "C", "C", "C", "C", "C", "C", "C", "C", "C", "C", "C", "C", "C", "C", "C", "C", "C", "C", "C", "C", "C", "C", "C", "C", "C", "C", "C", "C", "C", "C", "C", "C", "C", "C", "C", "C", "C", "C", "C", "C", "C", "C", "C", "C", "C", "C", "C", "C", "C", "C", "Ti", "Ti", "Ti", "Ti", "Al", "Al", "Al", "Al", "Al", "Al", "Al", "Al", "Al", "Al", "Al", "Ti", "Ti", "Ti", "Ti", "Al", "Al", "Al", "Al", "Al", "Al", "Al", "Al", "Al", "Al", "Al", "Al", "Ti", "Ti", "Ti", "Ti", "Al", "Al", "Al", "Al"], "cartesian_positions_angstrom": [[0.567, 1.259, -12.537], [4.47, 1.259, -12.536], [6.293, 6.963, -12.519], [6.296, 3.108, -12.518], [2.515, 3.16, -12.463], [2.518, 6.911, -12.461], [4.438, 5.035, -12.386], [0.597, 5.038, -12.385], [2.518, 1.261, -10.763], [6.295, 5.033, -10.519], [2.521, 5.034, -10.409], [0.307, 2.731, -10.142], [0.306, 7.335, -10.144], [4.733, 2.736, -10.144], [4.729, 7.334, -10.143], [6.295, 1.255, -9.093], [6.293, 6.296, -8.963], [6.293, 3.772, -8.961], [1.664, 1.255, -8.839], [3.374, 1.263, -8.84], [1.686, 6.267, -8.797], [3.34, 6.269, -8.795], [3.349, 3.803, -8.797], [1.695, 3.794, -8.801], [6.294, 2.512, -8.131], [6.289, 0.001, -8.123], [6.297, 5.035, -8.086], [1.349, 2.517, -8.0], [3.687, 2.522, -7.996], [1.34, 7.548, -8.0], [3.686, 7.55, -8.0], [3.686, 5.038, -7.958], [1.355, 5.029, -7.963], [5.016, 2.506, -7.173], [5.01, -0.003, -7.168], [0.02, 2.51, -7.181], [0.019, 0.009, -7.168], [5.016, 5.031, -7.163], [0.028, 5.04, -7.165], [2.517, 2.504, -7.012], [2.514, 0.001, -7.016], [2.518, 5.031, -6.979], [5.03, 3.766, -6.269], [5.031, 6.29, -6.264], [0.009, 6.3, -6.267], [7.56, 3.772, -6.271], [0.019, 1.26, -6.274], [5.029, 1.254, -6.273], [2.518, 6.295, -6.154], [2.521, 1.25, -6.165], [2.521, 3.766, -6.158], [6.296, 6.293, -5.374], [6.292, 3.764, -5.373], [6.303, 1.258, -5.376], [1.248, 3.773, -5.318], [1.244, 6.293, -5.325], [3.793, 6.296, -5.322], [3.792, 3.77, -5.325], [1.254, 1.255, -5.32], [3.789, 1.255, -5.32], [6.295, 5.032, -4.474], [6.293, 7.552, -4.474], [6.294, 2.51, -4.469], [1.244, 5.033, -4.438], [3.791, 5.034, -4.443], [3.788, 2.516, -4.44], [1.249, 2.518, -4.44], [1.246, 7.548, -4.441], [3.79, 7.548, -4.441], [0.0, 0.0, -3.561], [0.0, 2.518, -3.561], [0.0, 5.036, -3.561], [2.518, 0.0, -3.561], [2.518, 2.518, -3.561], [2.518, 5.036, -3.561], [5.036, 0.0, -3.561], [5.036, 2.518, -3.561], [5.036, 5.036, -3.561], [0.0, 1.259, -2.67], [0.0, 3.777, -2.67], [0.0, 6.294, -2.67], [2.518, 1.259, -2.67], [2.518, 3.777, -2.67], [2.518, 6.294, -2.67], [5.036, 1.259, -2.67], [5.036, 3.777, -2.67], [5.036, 6.294, -2.67], [1.259, 6.294, -1.78], [1.259, 1.259, -1.78], [1.259, 3.777, -1.78], [3.777, 6.294, -1.78], [3.777, 1.259, -1.78], [3.777, 3.777, -1.78], [6.294, 6.294, -1.78], [6.294, 1.259, -1.78], [6.294, 3.777, -1.78], [1.259, 7.553, -0.89], [1.259, 2.518, -0.89], [1.259, 5.036, -0.89], [3.777, 7.553, -0.89], [3.777, 2.518, -0.89], [3.777, 5.036, -0.89], [6.294, 7.553, -0.89], [6.294, 2.518, -0.89], [6.294, 5.036, -0.89], [2.518, 5.036, 0.0], [2.518, 0.0, 0.0], [2.518, 2.518, 0.0], [5.036, 5.036, 0.0], [5.036, 0.0, 0.0], [5.036, 2.518, 0.0], [7.553, 5.036, 0.0], [7.553, 0.0, 0.0], [7.553, 2.518, 0.0], [2.518, 6.294, 0.89], [2.518, 1.259, 0.89], [2.518, 3.777, 0.89], [5.036, 6.294, 0.89], [5.036, 1.259, 0.89], [5.036, 3.777, 0.89], [7.553, 6.294, 0.89], [7.553, 1.259, 0.89], [7.553, 3.777, 0.89], [3.777, 3.777, 1.78], [3.777, 6.294, 1.78], [3.777, 1.259, 1.78], [6.294, 3.777, 1.78], [6.294, 6.294, 1.78], [6.294, 1.259, 1.78], [1.259, 3.777, 1.78], [1.259, 6.294, 1.78], [1.259, 1.259, 1.78], [3.777, 5.036, 2.67], [3.777, 7.553, 2.67], [3.777, 2.518, 2.67], [6.294, 5.036, 2.67], [6.294, 7.553, 2.67], [6.294, 2.518, 2.67], [1.259, 5.036, 2.67], [1.259, 7.553, 2.67], [1.259, 2.518, 2.67], [5.036, 2.518, 3.561], [5.036, 5.036, 3.561], [5.036, 0.0, 3.561], [7.553, 2.518, 3.561], [7.553, 5.036, 3.561], [7.553, 0.0, 3.561], [2.518, 2.518, 3.561], [2.518, 5.036, 3.561], [2.518, 0.0, 3.561], [7.542, 6.299, 4.438], [2.519, 3.774, 4.441], [2.519, 1.258, 4.436], [7.548, 1.259, 4.433], [2.528, 6.299, 4.44], [7.538, 3.77, 4.442], [5.029, 1.259, 4.478], [5.024, 6.297, 4.473], [5.04, 3.776, 4.48], [1.258, 6.298, 5.275], [1.254, 3.778, 5.28], [1.257, 1.263, 5.281], [6.304, 1.26, 5.367], [6.286, 6.299, 5.368], [3.76, 1.268, 5.373], [3.767, 6.292, 5.386], [6.299, 3.771, 5.384], [3.771, 3.788, 5.374], [1.257, 5.04, 6.106], [1.257, 0.008, 6.128], [1.255, 2.516, 6.131], [3.759, 5.036, 6.288], [6.313, 5.042, 6.269], [6.302, 2.503, 6.276], [6.318, 0.009, 6.279], [3.757, 0.016, 6.274], [3.746, 2.522, 6.276], [0.086, 5.031, 7.072], [2.421, 5.041, 7.076], [0.086, 0.002, 7.11], [2.426, 2.526, 7.116], [0.075, 2.526, 7.11], [2.431, 7.552, 7.109], [5.041, 5.032, 7.196], [5.03, 2.507, 7.237], [5.035, 0.006, 7.233], [0.417, 6.27, 7.908], [2.096, 6.271, 7.915], [0.427, 3.806, 7.92], [2.102, 3.807, 7.924], [0.406, 1.259, 7.954], [2.103, 1.263, 7.953], [5.034, 6.297, 8.07], [5.027, 3.771, 8.073], [5.034, 1.256, 8.211], [6.598, 7.338, 9.247], [6.596, 2.738, 9.248], [3.475, 7.338, 9.247], [3.475, 2.74, 9.254], [1.258, 5.046, 9.458], [5.036, 5.037, 9.637], [1.258, 1.262, 9.899], [3.159, 5.04, 11.498], [6.911, 5.041, 11.498], [1.256, 3.182, 11.577], [1.257, 6.899, 11.581], [5.036, 6.958, 11.636], [5.036, 3.121, 11.636], [6.86, 1.263, 11.654], [3.21, 1.263, 11.656], [5.036, 5.04, 13.692], [5.036, 1.263, 13.737], [1.263, 5.041, 13.656], [1.262, 1.262, 13.685], [6.926, 3.162, 13.733], [6.926, 6.918, 13.734], [3.148, 3.162, 13.734], [3.148, 6.918, 13.732], [6.927, 5.046, 15.856], [6.928, 1.26, 15.855], [3.147, 5.044, 15.862], [3.146, 1.261, 15.861], [5.033, 3.155, 15.857], [5.034, 6.925, 15.862], [1.264, 3.155, 15.853], [1.262, 6.926, 15.857], [3.148, 6.927, 18.075], [3.149, 3.152, 18.036], [6.929, 6.928, 18.04], [6.926, 3.152, 17.965], [5.038, 5.048, 17.978], [5.038, 1.255, 17.976], [1.258, 5.046, 17.977], [1.26, 1.257, 17.975]]}, "structure_relaxed_in_r2scan": {"lattice_angstrom": [[7.553, 0.0, 0.0], [0.0, 7.553, 0.0], [0.629, 1.89, 32.631]], "species": ["Al", "Al", "Al", "Al", "Al", "Al", "Al", "Al", "Al", "Al", "Ti", "Ti", "Ti", "Ti", "Ti", "C", "C", "C", "C", "C", "C", "C", "C", "C", "C", "C", "C", "C", "C", "C", "C", "C", "C", "C", "C", "C", "C", "C", "C", "C", "C", "C", "C", "C", "C", "C", "C", "C", "C", "C", "C", "C", "C", "C", "C", "C", "C", "C", "C", "C", "C", "C", "C", "C", "C", "C", "C", "C", "C", "C", "C", "C", "C", "C", "C", "C", "C", "C", "C", "C", "C", "C", "C", "C", "C", "C", "C", "C", "C", "C", "C", "C", "C", "C", "C", "C", "C", "C", "C", "C", "C", "C", "C", "C", "C", "C", "C", "C", "C", "C", "C", "C", "C", "C", "C", "C", "C", "C", "C", "C", "C", "C", "C", "C", "C", "C", "C", "C", "C", "C", "C", "C", "C", "C", "C", "C", "C", "C", "C", "C", "C", "C", "C", "C", "C", "C", "C", "C", "C", "C", "C", "C", "C", "C", "C", "C", "C", "C", "C", "C", "C", "C", "C", "C", "C", "C", "C", "C", "C", "C", "C", "C", "C", "C", "C", "C", "C", "C", "C", "C", "C", "C", "C", "C", "C", "C", "C", "C", "C", "C", "C", "C", "C", "C", "C", "Ti", "Ti", "Ti", "Ti", "Al", "Al", "Al", "Al", "Al", "Al", "Al", "Al", "Al", "Al", "Al", "Ti", "Ti", "Ti", "Ti", "Al", "Al", "Al", "Al", "Al", "Al", "Al", "Al", "Al", "Al", "Al", "Al", "Ti", "Ti", "Ti", "Ti", "Al", "Al", "Al", "Al"], "cartesian_positions_angstrom": [[0.572, 1.26, -12.558], [4.465, 1.259, -12.559], [6.295, 6.966, -12.513], [6.294, 3.105, -12.512], [2.519, 3.148, -12.492], [2.518, 6.924, -12.492], [4.45, 5.037, -12.425], [0.588, 5.036, -12.424], [2.519, 1.26, -10.77], [6.296, 5.037, -10.51], [2.518, 5.034, -10.422], [0.283, 2.743, -10.164], [0.284, 7.332, -10.163], [4.754, 2.742, -10.164], [4.755, 7.33, -10.164], [6.295, 1.262, -9.093], [6.296, 6.295, -8.961], [6.293, 3.78, -8.962], [1.675, 1.263, -8.848], [3.363, 1.256, -8.847], [1.699, 6.271, -8.805], [3.344, 6.267, -8.805], [3.338, 3.801, -8.805], [1.692, 3.809, -8.802], [6.293, 2.514, -8.129], [6.298, 0.01, -8.132], [6.293, 5.037, -8.09], [1.351, 2.525, -8.001], [3.682, 2.52, -8.002], [1.358, 7.553, -8.0], [3.686, 7.547, -7.999], [3.684, 5.033, -7.968], [1.346, 5.044, -7.966], [5.012, 2.508, -7.181], [5.021, 0.01, -7.183], [0.02, 2.506, -7.181], [0.024, 0.007, -7.182], [5.014, 5.04, -7.176], [0.017, 5.034, -7.174], [2.517, 2.518, -7.016], [2.522, 0.008, -7.008], [2.517, 5.036, -6.991], [5.027, 3.775, -6.276], [5.03, 6.301, -6.273], [0.004, 6.296, -6.274], [7.559, 3.772, -6.276], [0.009, 1.256, -6.268], [5.024, 1.258, -6.27], [2.518, 6.296, -6.156], [2.515, 1.265, -6.163], [2.517, 3.777, -6.156], [6.293, 6.298, -5.377], [6.295, 3.776, -5.382], [6.292, 1.26, -5.372], [1.242, 3.77, -5.327], [1.244, 6.299, -5.328], [3.792, 6.298, -5.325], [3.79, 3.771, -5.326], [1.247, 1.26, -5.318], [3.786, 1.262, -5.321], [6.294, 5.036, -4.474], [6.294, 7.552, -4.47], [6.294, 2.522, -4.471], [1.245, 5.035, -4.447], [3.79, 5.034, -4.444], [3.79, 2.52, -4.438], [1.246, 2.52, -4.437], [1.245, 7.551, -4.44], [3.79, 7.554, -4.44], [0.0, 0.0, -3.561], [0.0, 2.518, -3.561], [0.0, 5.036, -3.561], [2.518, 0.0, -3.561], [2.518, 2.518, -3.561], [2.518, 5.036, -3.561], [5.036, 0.0, -3.561], [5.036, 2.518, -3.561], [5.036, 5.036, -3.561], [0.0, 1.259, -2.67], [0.0, 3.777, -2.67], [0.0, 6.294, -2.67], [2.518, 1.259, -2.67], [2.518, 3.777, -2.67], [2.518, 6.294, -2.67], [5.036, 1.259, -2.67], [5.036, 3.777, -2.67], [5.036, 6.294, -2.67], [1.259, 6.294, -1.78], [1.259, 1.259, -1.78], [1.259, 3.777, -1.78], [3.777, 6.294, -1.78], [3.777, 1.259, -1.78], [3.777, 3.777, -1.78], [6.294, 6.294, -1.78], [6.294, 1.259, -1.78], [6.294, 3.777, -1.78], [1.259, 7.553, -0.89], [1.259, 2.518, -0.89], [1.259, 5.036, -0.89], [3.777, 7.553, -0.89], [3.777, 2.518, -0.89], [3.777, 5.036, -0.89], [6.294, 7.553, -0.89], [6.294, 2.518, -0.89], [6.294, 5.036, -0.89], [2.518, 5.036, 0.0], [2.518, 0.0, 0.0], [2.518, 2.518, 0.0], [5.036, 5.036, 0.0], [5.036, 0.0, 0.0], [5.036, 2.518, 0.0], [7.553, 5.036, 0.0], [7.553, 0.0, 0.0], [7.553, 2.518, 0.0], [2.518, 6.294, 0.89], [2.518, 1.259, 0.89], [2.518, 3.777, 0.89], [5.036, 6.294, 0.89], [5.036, 1.259, 0.89], [5.036, 3.777, 0.89], [7.553, 6.294, 0.89], [7.553, 1.259, 0.89], [7.553, 3.777, 0.89], [3.777, 3.777, 1.78], [3.777, 6.294, 1.78], [3.777, 1.259, 1.78], [6.294, 3.777, 1.78], [6.294, 6.294, 1.78], [6.294, 1.259, 1.78], [1.259, 3.777, 1.78], [1.259, 6.294, 1.78], [1.259, 1.259, 1.78], [3.777, 5.036, 2.67], [3.777, 7.553, 2.67], [3.777, 2.518, 2.67], [6.294, 5.036, 2.67], [6.294, 7.553, 2.67], [6.294, 2.518, 2.67], [1.259, 5.036, 2.67], [1.259, 7.553, 2.67], [1.259, 2.518, 2.67], [5.036, 2.518, 3.561], [5.036, 5.036, 3.561], [5.036, 0.0, 3.561], [7.553, 2.518, 3.561], [7.553, 5.036, 3.561], [7.553, 0.0, 3.561], [2.518, 2.518, 3.561], [2.518, 5.036, 3.561], [2.518, 0.0, 3.561], [7.55, 6.298, 4.436], [2.526, 3.773, 4.436], [2.526, 1.259, 4.438], [7.548, 1.26, 4.438], [2.525, 6.298, 4.437], [7.548, 3.772, 4.436], [5.036, 1.261, 4.474], [5.038, 6.294, 4.478], [5.04, 3.776, 4.474], [1.261, 6.294, 5.278], [1.26, 3.774, 5.276], [1.261, 1.258, 5.286], [6.303, 1.257, 5.377], [6.306, 6.296, 5.376], [3.769, 1.256, 5.378], [3.769, 6.298, 5.377], [6.304, 3.773, 5.377], [3.774, 3.767, 5.373], [1.259, 5.034, 6.108], [1.258, 0.001, 6.132], [1.26, 2.515, 6.131], [3.756, 5.031, 6.274], [6.315, 5.034, 6.284], [6.314, 2.509, 6.288], [6.308, 0.007, 6.29], [3.762, 0.008, 6.291], [3.764, 2.507, 6.29], [0.092, 5.039, 7.08], [2.43, 5.036, 7.077], [0.088, -0.005, 7.108], [2.43, 2.519, 7.105], [0.092, 2.522, 7.108], [2.428, 7.552, 7.106], [5.032, 5.033, 7.191], [5.039, 2.513, 7.238], [5.035, 0.004, 7.242], [0.421, 6.272, 7.918], [2.093, 6.271, 7.912], [0.421, 3.803, 7.916], [2.092, 3.799, 7.911], [0.412, 1.257, 7.959], [2.103, 1.26, 7.96], [5.036, 6.284, 8.069], [5.034, 3.784, 8.069], [5.034, 1.26, 8.199], [6.585, 7.325, 9.269], [6.587, 2.745, 9.268], [3.482, 7.326, 9.266], [3.481, 2.747, 9.268], [1.256, 5.038, 9.492], [5.034, 5.035, 9.632], [1.257, 1.258, 9.885], [3.166, 5.038, 11.556], [6.903, 5.037, 11.551], [1.259, 3.171, 11.593], [1.257, 6.901, 11.596], [5.035, 6.951, 11.625], [5.034, 3.122, 11.624], [6.876, 1.26, 11.677], [3.193, 1.259, 11.68], [5.033, 5.039, 13.704], [5.034, 1.258, 13.745], [1.261, 5.038, 13.689], [1.26, 1.259, 13.711], [6.924, 3.157, 13.762], [6.925, 6.917, 13.762], [3.146, 3.156, 13.766], [3.146, 6.918, 13.77], [6.925, 5.042, 15.873], [6.927, 1.255, 15.876], [3.146, 5.039, 15.883], [3.144, 1.258, 15.885], [5.033, 3.152, 15.882], [5.034, 6.922, 15.888], [1.261, 3.153, 15.877], [1.26, 6.923, 15.882], [3.146, 6.927, 18.094], [3.146, 3.15, 18.05], [6.925, 6.927, 18.054], [6.925, 3.148, 17.982], [5.037, 5.043, 17.994], [5.037, 1.255, 17.992], [1.258, 5.043, 17.994], [1.258, 1.256, 17.993]]}}], "notes_on_the_results": {"notes": ["the search could add or remove atoms at the chemical potentials given, as if from a reservoir, and the interface energy includes what that gained; had the two crystals been their only source, with pure elements left over, the same cells would give 3.98 J/m², or less if those elements reacted in turn"]}, "run_times": ["structure search with the learned potential PET-MAD, 5 runs (104 to 234 atoms): 770 to 1,967 s each on 16 vCPUs (AMD EPYC).", "r²SCAN relaxation in our DFT code (234 atoms): 239 s on 16 vCPUs (AMD EPYC).", "r²SCAN single point in our DFT code (234 atoms): 412 s on 16 vCPUs (AMD EPYC)."]}